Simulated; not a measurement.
{"formula": "ScRh4In3", "space_group": "I4/mmm", "property": "surface energy and work function", "of": {"face": "(1 0 0)", "termination": "ScRh4In3, with ScRh4In3 at 2.26 Å beneath it as cut"}, "method": {"name": "r²SCAN on a slab", "program": "dft", "known_error": "In our r²SCAN tests, work functions were 0.2 eV too low on average and up to 0.7 (37 faces of 16 crystals), and five elements' mean surface energies within 21% of measurement; compounds' are untested."}, "notes": ["The surface stress is rough: in our test on one face of a metal, it went from 0.8 to 1.9 N/m with the mesh and the thickness.", "The slab is bare and stoichiometric. A learned potential (PET-OMat) chose its cut and starting positions, from which r²SCAN relaxed it. A reconstruction may have been missed, and no other thickness was tried."], "structure": {"cell": {"a": 4.53, "c": 12.785}, "sites": [["Sc", "2a", 0, 0, 0], ["Rh", "8g", 0, 0.5, 0.1258], ["In", "2b", 0, 0, 0.5], ["In", "4e", 0, 0, 0.2495]], "relaxed_in": "r²SCAN", "starting_structure": "a calculated one from the Alexandria database", "slab": {"atoms": 40, "thickness_A": 11.3, "surface_cell": {"a": 4.53, "b": 12.78, "gamma": 90.0}}}, "values": {"surface_energy_J_per_m2": 1.42, "work_function_eV": 4.54, "tensile_surface_stress_averaged_over_directions_N_per_m": 3.1, "outer_atoms_move_out_from_slab_middle_A": {"Rh": -0.16, "Sc": -0.03, "In": {"least": 0.12, "greatest": 0.23}}}, "ground_state": {"method": "r²SCAN", "program": "dft", "energy_above_hull_meV_per_atom": 0, "magnetic_order": "none"}, "notes_on_the_results": {"notes": ["The cut breaks 20.7 Rh–In (2.76 to 2.78 Å), 13.8 Rh–Rh (3.20 Å), 6.9 In–In (3.20 Å), 6.9 Sc–In (3.20 Å) and 6.9 Sc–Rh (2.78 Å) bonds per nm², for the two new faces together."]}, "run_times": {"this_property": ["The learned potential PET-OMat, first guess at the structure, which DFT may not use (8 atoms): 11 s on 4 vCPUs (AMD EPYC).", "The learned potential PET-OMat, screening and relaxations of candidate slabs, 3 runs (at most 112 atoms): from 19 s (1 face) to 2.0 min (14 faces) on 16 vCPUs (AMD EPYC), summing to 2.8 min.", "r²SCAN relaxation in a fixed cell (40 atoms, 24 k-points, cell with vacuum, 4 steps): 5 s on one H100 GPU.", "r²SCAN relaxation in a fixed cell (16 atoms, 64 k-points, cell with vacuum, 4 steps): 18 s on 4 vCPUs (Intel Xeon 6975P-C).", "r²SCAN relaxation in a fixed cell, 3 runs (cell with vacuum): from 29 s (24 atoms, 64 k-points, 4 steps) to 3.0 min (48 atoms, 24 k-points, 6 steps) on 16 vCPUs, summing to 5.9 min.", "r²SCAN single point, 7 runs: from 37 s (8 atoms, 1,740 k-points) to 3.7 min (48 atoms, 48 k-points, cell with vacuum) on 16 vCPUs, summing to 11 min.", "r²SCAN single point, 2 runs: 28 s (8 atoms, 1,584 k-points) and 54 s (16 atoms, 144 k-points, cell with vacuum) on 4 vCPUs.", "Together these used 5.4 vCPU-hours and 5 s of an H100.", "These runs were for 5 cuts of its faces together."]}}